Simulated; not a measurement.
{"formula": "HgGa2Se2S2", "space_group": "C2", "property": "band gap", "method": {"name": "HSE06, without phonons or spin–orbit coupling, but for the values that name the coupling", "program": "dft", "known_error": "In our tests on 150 semiconductors to which it gave 1 to 4 eV, HSE06 missed the measured gap by 0.3 eV on average, and was up to about 1 eV too narrow in ionic ones."}, "notes": ["The change that spin–orbit coupling makes to the gap is from HSE06 made self-consistent with it.", "In our tests on 16 gaps under 4 eV, HSE06 with the coupling was 0.2 eV narrower than measured on average, and it can be 1 eV narrower in an ionic crystal."], "structure": {"cell": {"a": 7.899, "b": 10.464, "c": 5.607, "beta": 133.72}, "sites": [["Hg", "2a", 0, 0, 0], ["Ga", "2a", 0, 0.4978, 0], ["Ga", "2b", 0, 0.256, 0.5], ["Se", "4c", 0.2172, 0.6425, 0.4627], ["S", "4c", 0.2245, 0.3644, 0.991]], "relaxed_in": "r²SCAN+rVV10", "starting_structure": "a calculated one from the Open Quantum Materials Database"}, "values": {"band_gap_eV": 2.19, "gap_type": "direct", "valence_top_at": "Γ", "conduction_bottom_at": "Γ", "least_direct_gap_eV": 2.19, "band_gap_with_spin_orbit_eV": 2.13, "least_direct_gap_with_spin_orbit_eV": 2.13}, "ground_state": {"method": "r²SCAN+rVV10", "program": "dft", "energy_above_hull_meV_per_atom": 3, "band_gap_eV": 1.64, "band_gap_with_spin_orbit_eV": 1.6, "magnetic_order": "none"}, "run_times": {"this_property": ["HSE06 single point with band energies (7 atoms, 60 k-points, bands at 3 k-points): 12 s on 16 vCPUs (AMD EPYC).", "HSE06 single point (7 atoms, 3×3×3 k-mesh): 5 s on 16 vCPUs (AMD EPYC).", "HSE06+SOC single point (7 atoms, 3×3×3 k-mesh): 69 s on 16 vCPUs (Intel Xeon).", "Together these used 23 vCPU-minutes."]}}